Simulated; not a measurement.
{"formula": "CuAlCl4", "space_group": "P-42c", "property": "Pockels effect", "method": {"name": "r²SCAN perturbation theory for χ⁽²⁾, the Raman tensors, the Born charges and the vibrations at Γ, in a clamped cell at 0 K and at low optical frequency", "program": "The DFT code, with our own scripts for combining those by Veithen, Gonze and Ghosez's formula", "known_error": "In our tests on ten bulk crystals with gaps over 1.5 eV in r²SCAN, a main entry was typically 16% from the measured one and 0.6 to 1.3 times it, but three or four times off against films of AlN and GaN, and other entries were rougher."}, "notes": ["r is in Voigt's notation, with x, y and z along a, b and c. Symmetry gives the entries that aren't listed, and all change sign in the inverted crystal.", "Each largest value is over all polarisations of the light and directions of the field. The field's sense, which isn't given, is the one that makes r positive, and its parts' signs follow that.", "A field E changes the refractive index n by −n³rE/2.", "Copper's filled 3d levels lie too high in r²SCAN, which often makes the gap far too narrow, so the electrons' response may be several times too large.", "The remaining notes are on the crystal's structure and ground state.", "r²SCAN puts Cu's and Ag's filled d levels too high, so such a compound's gap is typically 1 to 2 eV too narrow, and can close."], "values": {"largest_r_pm_per_V": 1.52, "largest_n3r_pm_per_V": 7.52, "largest_n3r_over_the_permittivity_along_the_field_pm_per_V": 1.73, "of_the_largest_r": {"light_polarised": "at θ = 56° from z and φ = 45° from x", "field": "at θ = 52° from z and φ = 45° from x", "electrons_part_pm_per_V": -0.58, "ions_part_pm_per_V": 2.1, "clamped_permittivity_along_the_field": 4.57, "vibrations_that_give_most": [{"frequency_cm-1": 60, "part_pm_per_V": 0.7, "kinetic_energy": "50% on Cu and 49% on Cl"}, {"frequency_cm-1": 61, "part_pm_per_V": 0.65, "kinetic_energy": "75% on Cl and 20% on Cu"}, {"frequency_cm-1": 228, "part_pm_per_V": 0.39, "kinetic_energy": "80% on Cl and 14% on Cu"}]}, "of_the_largest_n3r_over_the_permittivity": {"light_polarised": "at θ = 49° from z and φ = 45° from x", "field": "at θ = 70° from z and φ = 45° from x", "refractive_index": 1.71, "r_pm_per_V": 1.47, "electrons_part_pm_per_V": -0.56, "ions_part_pm_per_V": 2.03, "clamped_permittivity_along_the_field": 4.24, "vibrations_that_give_most": [{"frequency_cm-1": 61, "part_pm_per_V": 0.83, "kinetic_energy": "75% on Cl and 20% on Cu"}, {"frequency_cm-1": 228, "part_pm_per_V": 0.49, "kinetic_energy": "80% on Cl and 14% on Cu"}]}, "r_pm_per_V": {"r63": -1.35, "r41": -1.29}, "electrons_parts_pm_per_V": {"r63": 0.52, "r41": 0.5}, "ions_parts_pm_per_V": {"r63": -1.87, "r41": -1.79}, "refractive_indices_for_light_polarised": {"across c": 1.693, "along c": 1.732}}, "structure": {"cell": {"a": 5.432, "c": 10.016}, "sites": [["Cu", "2e", 0, 0, 0], ["Al", "2b", 0.5, 0, 0.25], ["Cl", "8n", 0.2329, 0.2711, 0.6278]], "relaxed_in": "r²SCAN", "starting_structure": "a calculated one from the Materials Project"}, "ground_state": {"method": "r²SCAN", "program": "dft", "energy_above_hull_meV_per_atom": 0, "magnetic_order": "none"}, "notes_on_the_results": {"notes": ["The electrons' response keeps r²SCAN's own gap, which is about 3.1 eV on its k-mesh, though a mesh can miss the band edges. The cell is clamped, as above its acoustic resonances, so the part that a piezoelectric strain adds is left out.", "An assumed error of 0.06 eV/Å² in the force constants could change the largest r by about 0.17 pm/V.", "The product n³r is largest for about the same light and field as r.", "An assumed error of 0.06 eV/Å² in the force constants could change the r in the largest n³r over the permittivity by about 0.16 pm/V."]}, "run_times": {"this_property": ["r²SCAN DFPT Raman tensors and χ⁽²⁾ with their ground state (12 atoms, 18 k-points, 75-point k-mesh for the density and further k-points of its own for the field's response): 23 s on 16 vCPUs (AMD EPYC).", "r²SCAN DFPT Γ-point phonons, permittivity and Born charges with their ground state (12 atoms, 36 k-points, further k-points of its own for the field's response): 62 s on 4 vCPUs (Intel Xeon 6975P-C).", "Together these used 10 vCPU-minutes."]}}